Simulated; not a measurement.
{"formula": "YCoGe3", "space_group": "I4mm", "property": "orbital make-up of the electronic states", "method": {"name": "r²SCAN, with Löwdin's projections of the states", "program": "our DFT code", "known_error": "In our tests on 61 crystals, our DFT code and VASP agreed within 0.05 eV on a centre and 1 point on a share nine times in ten, but another choice of orbitals often changes a share by 10 to 60% of itself, and typically moves a centre by 0.1 eV, or by 0.3 for an early metal's d and 0.7 for a metal's p."}, "notes": ["Our DFT code projects the states on free atoms' orbitals, made orthogonal by Löwdin's method, and our own script averages over energy, so counts and shares are approximate.", "A shell's centre is the mean energy of the middle 80% of its filled states, over all its element's atoms, and its marks are the means around their 10% and 90% points. Its count includes its share of the bonds, so a formally empty shell has one too.", "Energies are from the Fermi level, and states are counted down to −12 eV, or −17 for Y 4d, Ge 4s and Ge 4p. A shell may have gaps between its marks, so its centre is a mean and needn't be a level. Weight in a distant band can pull a mark far out, and the centre too.", "Densities of states are of both spins, and are converged to about 5%, except beside narrow peaks and in dips. Those at the Fermi level are averaged over about 0.1 eV, so beside a steep edge they take in its tail.", "The rest of the states lies in shells that aren't named, such as most elements' outer s, or in no orbital, as between the atoms. Most metals' empty p shells aren't projected on, so their neighbours' counts and shares take in part of that weight.", "The d shell of Y is wide enough to take in part of the neighbours' states, so its weight in the filled states and at the Fermi level can be too high.", "The remaining notes are on the crystal's structure and ground state.", "r²SCAN puts the magnetic metals Cr, Fe and Co too low in energy beside many of their compounds, so one that has been made can seem unstable, most of all where that element is among its competing phases."], "structure": {"cell": {"a": 4.236, "c": 9.738}, "sites": [["Y", "2a", 0, 0, 0], ["Co", "2a", 0, 0, 0.332], ["Ge", "2a", 0, 0, 0.5615], ["Ge", "4b", 0, 0.5, 0.238]], "relaxed_in": "r²SCAN", "starting_structure": "a calculated one from the Alexandria database"}, "values": {"filled_shells": {"Y 4d": {"electrons_per_atom": 2.1, "centre_eV": -3.32, "lower_mark_eV": -9.2, "upper_mark_eV": -0.8}, "Co 3d": {"electrons_per_atom": 8.0, "centre_eV": -2.12, "lower_mark_eV": -3.9, "upper_mark_eV": -0.9}, "Ge 4s": {"electrons_per_atom": 1.4, "centre_eV": -8.88, "lower_mark_eV": -12.0, "upper_mark_eV": -3.6}, "Ge 4p": {"electrons_per_atom": 2.7, "centre_eV": -3.87, "lower_mark_eV": -8.7, "upper_mark_eV": -1.2}}, "states_at_the_fermi_level_per_eV_per_atom": 0.3, "mean_states_per_eV_per_atom_in_ranges_from_the_fermi_level": {"−1.5 to 0 eV": 0.55, "−0.3 to 0 eV": 0.31, "0 to 0.3 eV": 0.3, "0 to 1.5 eV": 0.4}, "shares_at_the_fermi_level_percent": {"Ge 4p": 37, "Co 3d": 34, "Y 4d": 16, "Ge 4s": 8, "the rest": 5}, "states_at_the_fermi_level_per_eV_per_atom_of_its_element": {"Y 4d": 0.24, "Co 3d": 0.52, "Ge 4s": 0.042, "Ge 4p": 0.18}}, "ground_state": {"method": "r²SCAN", "program": "our DFT code", "energy_above_hull_meV_per_atom": 31, "magnetic_order": "none"}, "notes_on_the_results": {"notes": ["Within 1.5 eV of the Fermi level the density of states, per eV and atom and averaged over about 0.1 eV, is highest (1.20) at −1.30 eV. It stays above half of that from −1.53 to −1.07 eV, which reaches beyond those 1.5 eV. Within 1.5 eV of the Fermi level it is lowest (0.29) at +0.65 eV.", "The remaining notes are on the crystal's structure and ground state.", "The crystal lies 31 meV per atom above another structure of this formula, one built by analogy with a form of YNiGe₃, in space group Cmmm."]}, "run_times": {"this_property": ["Our DFT code, r²SCAN single point with density of states (5 atoms, 9×9×9 k-mesh, 17×17×17 k-mesh for the density of states): 54 s on 4 vCPUs (AMD EPYC)."]}}